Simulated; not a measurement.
{"formula": "Ta4FeNi", "space_group": "I422", "property": "relaxed structure and formation energy", "method": {"name": "r²SCAN", "program": "our DFT code", "known_error": "On alloys and other crystals with few anions or none in our tests, it missed measured formation enthalpies by 0.05 eV per atom and volumes by 1.5% on average. Its competing phases and elements may have used one too. Put on one zero, their energies agreed within 0.13 meV per atom in nine of ten, but about one magnetic run in fifty ended in another state."}, "notes": ["A learned potential took the relaxation's first steps, and DFT finished it. No distortion of lower symmetry was looked for, except any that an order of spins or orbitals brings, so the crystal may be unstable against one.", "The values with spin–orbit coupling rest on a further run, with no atom moved. All the others leave it out. In our tests on six compounds, our DFT code and VASP differed by 0.01 eV per atom on average in the coupling's effect on the formation energy.", "The hull is built from a list of measured and predicted phases of these elements, in the same method. Most of those were relaxed by a learned potential and then loosely by DFT, which in a few left the potential's cell as it was.", "In our tests the cohesive energies of 22 transition metals missed by 0.4 eV per atom on average, and a compound carries its elements' errors in proportion.", "The states at the Fermi level are averaged over about 0.1 eV.", "The formation energy is relative to bcc Ta, ferromagnetic bcc Fe and ferromagnetic fcc Ni.", "Our list of phases has no other structure of this formula, so none was compared.", "r²SCAN puts the magnetic metals Cr, Fe and Co too low in energy beside many of their compounds, so one that has been made can seem unstable, most of all where that element is among its competing phases. In our tests, the formation energies of CoSb, Co₂P, Zr₂Co, HfCo₂, FeGe, FeSi and Cr₃Si lay about 0.1 to 0.2 eV per atom above measured ones, but those of Pt's alloys with Cr or Fe (CrPt₃, FePt, FePt₃ and Fe₃Pt) lay about as far below."], "values": {"formation_energy_eV_per_atom": -0.121, "energy_above_hull_meV_per_atom": 39, "cohesive_energy_eV_per_atom": 6.98, "band_gap_eV": 0.0, "states_at_fermi_level_per_eV_per_atom": 0.83, "unenhanced_sommerfeld_coefficient_mJ_per_K2_per_mol_of_atoms": 1.96, "density_g_per_cm3": 15.06, "volume_Å3_per_atom": 15.41, "magnetic_order": "none", "formation_energy_with_spin_orbit_eV_per_atom": -0.134, "band_gap_with_spin_orbit_eV": 0.0, "states_at_fermi_level_with_spin_orbit_per_eV_per_atom": 0.84, "dimensions_of_bonding": 3, "is_polar": false, "nearest_neighbours_Å": {"Fe–Ni": 2.48, "Ta–Fe": 2.6}, "neighbours": {"Ta": "2 Fe at 2.60 Å, 2 Ni at 2.60 Å and 11 Ta at 2.78 to 3.24 Å", "Fe": "2 Ni at 2.48 Å and 8 Ta at 2.60 Å", "Ni": "2 Fe at 2.48 Å and 8 Ta at 2.60 Å"}, "lowest_mixture_of_other_formulas": [{"formula": "Ta2Ni", "space_group": "I4/mcm", "share_of_atoms": 0.5, "formation_energy_eV_per_atom": -0.253, "structure_is_from": "the Materials Project"}, {"formula": "Ta7Fe6", "space_group": "R-3m", "share_of_atoms": 0.361, "formation_energy_eV_per_atom": -0.089, "structure_is_from": "the Materials Project"}, {"formula": "Ta", "space_group": "P-42_1m", "share_of_atoms": 0.139, "formation_energy_eV_per_atom": -0.01, "lies_below_the_elements_reference": true, "structure_is_from": "the Materials Project"}], "energy_above_that_mixture_meV_per_atom": 39}, "structure": {"cell": {"a": 6.101, "c": 4.968}, "sites": [["Ta", "8j", 0.1613, 0.6613, 0.25], ["Fe", "2a", 0, 0, 0], ["Ni", "2b", 0, 0, 0.5]], "relaxed_in": "r²SCAN", "before_relaxation": {"source": "a guess, made by putting other elements into another crystal's structure, and relaxing or resizing it with learned potentials", "space_group": "I422", "cell": {"a": 6.095, "c": 4.992}, "sites": [["Ta", "8j", 0.1619, 0.6619, 0.25], ["Fe", "2a", 0, 0, 0], ["Ni", "2b", 0, 0, 0.5]]}}, "notes_on_the_results": {"notes": ["The relaxed crystal is itself among the listed phases, one built by analogy with a form of Ta₄CoNi.", "No lower state came from starting with parallel or opposed spins."]}, "run_times": {"relaxation_and_ground_state": ["The learned potential PET-OMat, first guess at the structure, which DFT may not use (6 atoms): 10 s on 4 vCPUs (AMD EPYC).", "Our DFT code, r²SCAN single point, 9 runs: from 7 s (6 atoms, 8×8×8 k-mesh, light settings) to 68 s (12 atoms, 256 k-points, spin-polarised, light settings) on 4 vCPUs (AMD EPYC), summing to 3.8 min.", "Our DFT code, r²SCAN single point, 8 runs (spin-polarised): from 18 s (12 atoms, 256 k-points, light settings) to 93 s (12 atoms, 500 k-points) on 16 vCPUs (AMD EPYC), summing to 6.5 min.", "Our DFT code, r²SCAN relaxation (6 atoms, 432 k-points, 5 steps): 24 s on 4 vCPUs (AMD EPYC).", "Our DFT code, r²SCAN relaxation, 5 runs (spin-polarised): from 18 s (6 atoms, 7×7×7 k-mesh, 8 steps) to 92 s (12 atoms, 180 k-points, 9 steps) on 16 vCPUs (AMD EPYC), summing to 3.8 min.", "Our DFT code, r²SCAN single point with band energies (6 atoms, 8×8×8 k-mesh, bands at 216 k-points): 24 s on 4 vCPUs (AMD EPYC).", "Our DFT code, r²SCAN single point with density of states (6 atoms, 6×6×6 k-mesh, 12×12×12 k-mesh for the density of states): 16 s on 4 vCPUs (AMD EPYC).", "Our DFT code, r²SCAN+SOC single point with density of states (6 atoms, 6×6×6 k-mesh, 12×12×12 k-mesh for the density of states): 16 s on 16 vCPUs (AMD EPYC).", "Together these used 3.2 vCPU-hours."]}}